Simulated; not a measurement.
{"formula": "La5Ru2Au", "space_group": "I4/mcm", "property": "Mössbauer parameters", "of": {"nucleus": "197Au"}, "method": {"name": "r²SCAN", "program": "dft", "known_error": "Those of linear gold(I) were 11 to 38% too small, and those of square-planar gold(III) up to 1.9 mm/s off, most of all where the measured one is near zero."}, "notes": ["Spin–orbit coupling is left out, which can move the gradients at and beside Au. In our tests it moved some heavy elements' by next to nothing, and Bi's in Bi₂Se₃ by over half.", "The line was fitted to shifts from −1.47 to +2.45 mm/s, so one outside that range may be further off."], "values": {"sites": {"Au": {"isomer_shift_mm_per_s": null, "quadrupole_splitting_mm_per_s": -1.12, "Vzz_1e21_V_per_m2": -10.6, "asymmetry": 0, "Vzz_axis": "along c (towards a neighbouring La)"}}}, "structure": {"cell": {"a": 7.893, "c": 14.145}, "sites": [["La", "4c", 0, 0, 0], ["La", "16l", 0.1659, 0.6659, 0.1324], ["Ru", "8h", 0.3582, 0.8582, 0], ["Au", "4a", 0, 0, 0.25]], "relaxed_in": "r²SCAN", "starting_structure": "a calculated one from the Alexandria database"}, "ground_state": {"method": "r²SCAN", "program": "dft", "energy_above_hull_meV_per_atom": 20, "magnetic_order": "none"}, "notes_on_the_results": {"notes": ["The parameters are for atoms at rest. Velocities are for the γ ray of 77.3 keV. The splitting has the sign of eQVzz, for the ground level's tabulated quadrupole moment Q of +547 mb (Stone, IAEA, INDC(NDS)-0833, 2021).", "At Au the isomer shift comes out as +6.14 mm/s.", "At Au, a coarser mesh of k-points changes the quadrupole splitting by 0.06 mm/s.", "By Löwdin's projections in the DFT code, Au's d orbitals hold 9.61 electrons, and dxy + dx²−y² − (dxz + dyz)/2 − dz² is +0.01, with z along the axis of Vzz. These counts move charge from anions to cations, so they compare only between sites with like neighbours, and to about 0.03 electron. A positive imbalance makes Vzz more positive, but uneven p orbitals, which aren't counted, often outweigh it.", "The isomer shift is against a source in Pt, from the density at the nucleus by a straight line that is fitted to the measured shifts of 12 sites. It misses those by nearly a fifth of their range, so the shift isn't given as a value."]}, "run_times": {"this_property": ["r²SCAN single point with electric field gradients (16 atoms, 432 k-points): 4.1 min on 4 vCPUs (Intel Xeon).", "r²SCAN single point with electric field gradients on a coarser k-mesh as a check (16 atoms, 200 k-points): 44 s on 4 vCPUs (Intel Xeon).", "r²SCAN single point (16 atoms, 200 k-points): 64 s on 4 vCPUs (AMD EPYC).", "Together these used 24 vCPU-minutes."]}}